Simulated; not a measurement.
{"formula": "CdZnSe2", "space_group": "I-42d", "property": "point defect", "of": {"defect": "Ni on Zn's site"}, "method": {"name": "HSE06 supercell at one k-point, with the atoms held where r²SCAN+rVV10 left them after a search in PBEsol, and corrected for its size", "program": "VASP 6.6.1, with our DFT code for the band gap and the permittivities, and pydefect 0.10.1 for the correction", "known_error": "Twelve levels of V to Ni in five semiconductors, none an oxide or halide, lay 0.2 eV too near the valence band on average and up to 0.75."}, "notes": ["Charges from +4 to −2 were calculated, in a supercell of 48 atoms whose images lie 11.0 Å apart. There, at one mean-value k-point, away from Γ, VASP relaxed 30 defect structures with PBEsol, and then, with r²SCAN+rVV10, the best at each charge that the defect held. A relaxation stops, often at its first step in the second functional, once it is predicted to gain under 4 meV more in the first or 8 meV in the second, and that gain is counted. One that runs out of steps may have up to 50 meV left. The size correction (after Kumagai and Oba) uses a static permittivity of 9.7.", "VASP then ran HSE06 on four of the defect's structures and on the perfect cell, with the atoms held. Those are the states that were stable in r²SCAN or might become so, with any other spin that lay lowest in PBEsol but that neither of the two could hold, and the hybrid hasn't tested any other charge. The valence-band top is the perfect cell's highest level, moved by r²SCAN's step from its k-point to the true top, and the gap of 1.9 eV is HSE06's by our DFT code.", "Where Ni has a partly filled d or f shell, its levels are less sure, since its structures and spins come from semilocal functionals, and a hybrid too can misplace such a shell.", "An electron that might trap itself beside it wasn't sought. Only the nearest neighbours are listed, so longer bonds may be left out.", "The remaining notes are on the crystal's structure and ground state.", "The gap in r²SCAN+rVV10 is typically 20 to 30% too narrow, by our tests."], "caution": "Some of these results are doubtful; see the notes after them.", "values": {"host_band_gap_eV": 1.9, "stable_charges": [0, -1], "transition_levels": [{"charges": "0/-1", "above_valence_band_eV": 1.87, "below_conduction_band_eV": 0.03}]}, "structure": {"cell": {"a": 5.895, "c": 11.604}, "sites": [["Cd", "4a", 0, 0, 0], ["Zn", "4b", 0, 0, 0.5], ["Se", "8d", 0.278, 0.25, 0.125]], "relaxed_in": "r²SCAN+rVV10", "starting_structure": "a calculated one from the Alexandria database"}, "ground_state": {"method": "r²SCAN+rVV10", "program": "our DFT code", "energy_above_hull_meV_per_atom": 4, "magnetic_order": "none"}, "notes_on_the_results": {"notes": ["As the Fermi level rises through the gap, the defect's charge goes from 0 to −1. (0/−1) lies 1.87 eV above the valence-band top and 0.03 eV below the conduction-band bottom. No positive state was found to be stable in the gap (though the crossing (+1/0) lies only 0.14 eV inside the valence band).", "Counting from the valence-band top, the study from r²SCAN+rVV10's energies, in the same gap, has (+1/0) at 0.29 eV; (0/−1) at 1.81 eV.", "At a charge of 0, with two unpaired electrons and 86% of the atoms' spin on one Ni, it has 4 Se at 2.40 Å, where Zn had 4 Se at 2.45 Å. At a charge of −1, with one unpaired electron and 95% of the atoms' spin on one Ni, it has 4 Se at 2.38 Å, where Zn had 4 Se at 2.45 Å.", "In HSE06 some of the charge is in a band at a charge of +4, so that state is left out.", "The level (0/−1) lies so near the conduction-band bottom that the charge −1 may not be stable."]}, "run_times": {"this_property": ["Our DFT code, r²SCAN single point, 2 runs (8 atoms): 6 s (75 k-points) and 8 s (200 k-points) on 4 vCPUs (AMD EPYC).", "Our DFT code, r²SCAN single point with band energies, 3 runs (8 atoms): from 6 s (75 k-points, bands at 3 k-points) to 10 s (5×5×5 k-mesh, bands at 4 k-points) on 4 vCPUs (AMD EPYC), summing to 26 s.", "Our DFT code, HSE06 single point (8 atoms, 75 k-points): 26 s on 16 vCPUs (AMD EPYC).", "Our DFT code, r²SCAN DFPT Γ-point phonons, permittivity and Born charges with their ground state (8 atoms, 147 k-points, further k-points of its own for the field's response): 54 s on 16 vCPUs (AMD EPYC).", "pydefect, finite-size charge corrections, 37 runs: 2 to 3 s each on 4 vCPUs (AMD EPYC), summing to 87 s.", "Its runs, timed or not, include those on the perfect crystal, and the semilocal search for the defect's structures."]}}